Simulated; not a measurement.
{"formula": "CsCoC4O4", "space_group": "I-4", "property": "refractive index and optical absorption", "method": {"name": "r²SCAN by independent particles, moved to HSE06's gap, without excitons, local fields, phonons or spin–orbit coupling", "program": "dft", "known_error": "In our tests on 54 crystals with direct gaps over 1.2 eV, it missed the refractive index measured below the gap by 3% on average, while Abbe numbers were about a quarter too high, and absorption near the edge was often only half the measured."}, "notes": ["The onsets share the error of HSE06's gap. In our tests on eight compounds of Cr, Fe, Co or Ni without moments, HSE06's gap was always wider than the measured one, by 0.5 to 2.3 eV, about as much as it lay above plain r²SCAN's.", "The remaining notes are on the crystal's structure and ground state.", "The gap in r²SCAN is typically 20 to 30% too narrow, by our tests."], "caution": "Some of these results are doubtful; see the notes after them.", "values": {"refractive_index_at_long_wavelengths": 1.79, "electronic_permittivity": 3.21, "refractive_index_at_589_nm": 1.85, "refractive_index_at_589_nm_by_polarisation": {"across c": 1.83, "along c": 1.87}, "birefringence_at_long_wavelengths": 0.029, "birefringence_at_589_nm": 0.032, "abbe_number": 20, "onset_of_direct_absorption_at_1_per_μm_eV": 5.26, "onset_above_band_gap_eV": 0.2, "onset_of_direct_absorption_at_10_per_μm_eV": 5.34, "direct_absorption_at_589_nm_per_μm": 0, "efficiency_of_an_ideal_solar_cell_0.5_μm_thick_by_direct_absorption_percent": 0.0}, "structure": {"cell": {"a": 8.337, "c": 5.336}, "sites": [["Cs", "2a", 0, 0, 0], ["Co", "2c", 0, 0.5, 0.25], ["C", "8g", 0.0634, 0.3455, 0.445], ["O", "8g", 0.1054, 0.2431, 0.5771]], "relaxed_in": "r²SCAN", "starting_structure": "a calculated one from the Materials Project"}, "ground_state": {"method": "r²SCAN", "program": "dft", "energy_above_hull_meV_per_atom": 239, "magnetic_order": "none"}, "notes_on_the_results": {"notes": ["Every transition is moved up by 0.97 eV, which makes the least direct gap 5.26 eV, as in HSE06. The band gap in HSE06 is 5.06 eV, and without phonons nothing is absorbed between the two.", "The transition across r²SCAN's least direct gap, at Γ, is forbidden or nearly so: its Kane energy 2|p|²/m is under 0.01 eV. The first transition at that point whose mean Kane energy is 1 eV or more lies 0.03 eV higher. But absorption is strong just above that gap, so the transition across the least direct gap doesn't describe the edge.", "The polarisations' onsets lie close together: their spread, from where one reaches 1 per μm to where all do, is 0.06 eV.", "Up to 12 eV, the mean ε₂, smoothed by 0.1 eV, has 5 peaks, of which the lowest in energy and the most prominent are 13 at 5.6 eV, 4.7 at 7.1 eV, 0.52 at 8.1 eV and 4.5 at 10.9 eV.", "If this gap lies between the filled and the empty d levels of Co, HSE06 may overstate it, since in pyrite it sets such levels over 1 eV farther apart than GW does (Zhang and Jiang, 2021, Front. Chem. 9, 747972). The onsets would then be too high, and the index too low."]}, "run_times": {"this_property": ["HSE06 single point with band energies (10 atoms, 45 k-points, bands at 5 k-points): 13 s on 16 vCPUs (AMD EPYC).", "r²SCAN single point with independent-particle optics (10 atoms, 96 k-points, 48-point k-mesh for the optics, 75 bands, k·p interpolation between the k-points): 28 s on 4 vCPUs (AMD EPYC).", "r²SCAN single point with independent-particle optics (10 atoms, 96 k-points, 1 k-point for the optics, 26 empty bands): 15 s on 4 vCPUs (AMD EPYC).", "Together these used 6.3 vCPU-minutes."]}}